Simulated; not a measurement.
{"material": "amorphous SiO₂/largely crystalline HfO₂ with an oxide layer of 75% Cs and 25% Mg", "family": "dipole layers between amorphous silica and largely crystalline hafnia", "design": {"dopant": "Cs", "codopant": "Mg", "share": 25}, "added_cations_1e14_per_cm2": {"Cs": 5.44, "Mg": 1.81}, "method": "Learned potentials made this structure. NEP89 quenched the two films, and PET-MAD relaxed them, and then, with every mass set to 25 u, melted the middle of the stack at 5000 K, held it at 3200 K for 4.5 ps, cooled it to 1400 K in 9 ps and then to 100 K, and relaxed it. r²SCAN at 500 eV (PAW, Γ point, dipole correction) then relaxed it for up to 12 steps, towards 0.12 eV/Å. Atoms tagged 0 stayed where the potentials put them, and those tagged 2 moved as one body. The undoped stacks' and crystalline oxides' values were calculated beforehand in the DFT code, with the same PAW files. A threshold shift is the vacuum step of a blank, which is the same stack with a layer of HfO₂, less this stack's.", "check_against_measurements": "This method missed its check: for six elements, differences between mean shifts were 0.32 V off, where 0.25 was allowed and predicting no change gives 0.44. That supports a large change's direction, and not its size. The other quantities are unchecked. No measured shift was compared for Cs.", "limits": "There is no silicon channel, gate metal or fixed charge, and the layer was put at the interface by hand. The potentials have no explicit long-range electrostatics. PET-MAD's energies favour large dipoles more than r²SCAN's do, so it probably exaggerates differences between layers. The slab's free faces can set its gap. The melt's height is fixed by an assumed volume for each oxide, which the added thickness mostly repeats.", "note": "This is one small glass. Its step scatters from glass to glass by 0.6 to 1.2 V, depending on the layer, so only the mean of many is a prediction. A state's shares are as the DFT code divides it among the atoms, and another division would give other shares.", "zero_of_the_shifts": "The blank only adds HfO₂ to HfO₂, which should shift nothing, yet its vacuum step lies 0.26 ± 0.05 V from that of the stack with no layer, for an unknown cause. So the zero of these shifts is unsure by about that much, and those from the blank were mostly more negative than the measured ones.", "threshold_shift_of_all_cells_V": {"mean": -1.752, "standard_error": 0.116, "cells": 122, "mean_from_the_stack_with_no_layer": -1.481}, "left_out_of_the_mean_because": "the gap was under 0.2 eV", "r2SCAN": {"vacuum_step_hafnia_less_silica_eV": 3.692, "slab_gap_eV": 0.013, "highest_filled_state_shares": {"O": 0.93, "Si": 0.0, "Hf": 0.03, "Cs": 0.03, "Mg": 0.0}, "lowest_empty_state_shares": {"O": 0.64, "Si": 0.19, "Hf": 0.0, "Cs": 0.0, "Mg": 0.17}, "threshold_shift_V": -4.698, "largest_force_left_eV_per_angstrom": 0.432, "dopants": {"Cs": {"effective_coordination_number": 3.74, "oxygen_bond_angstrom": 2.86, "share_of_its_oxygens_on_Si": 0.17, "share_of_its_oxygens_on_Hf": 0.83}, "Mg": {"effective_coordination_number": 3.72, "oxygen_bond_angstrom": 2.023, "share_of_its_oxygens_on_Si": 0.5, "share_of_its_oxygens_on_Hf": 0.5}}, "Si_O_Si_bridges": 47, "oxygens_on_one_Si": 2, "O_O_bonds": 0}, "structure_from_the_learned_potentials": {"cell_angstrom": [10.5, 10.5, 30.0], "elements": "O Si O Si O O O O O O Si O Si O O O O Si O Si O O O Si O O Si O O O O Si Si Si O O Si O Si O O O O O O O Si Si Si O Si O Si Si O Si O O O O Si O Si Si O O O O O O Si O O Hf O O Hf Hf Hf Hf O Hf O O Hf O Hf Hf Hf Hf O Hf O O O Hf O O Hf Hf O O O O O O O O O O O Hf Hf O O O O O Hf O Hf Hf O Hf Hf O O O Hf O O O O O O O Hf O O O O O O O Cs Cs Cs O O Mg O Cs Cs Mg O O Cs", "tags": "0111001110100100101001000110011000001110001100011101000001111011111110112112122221121222211112211221122221221212112122212112111222211211111212111111111111111", "positions_angstrom": [[3.092, 1.121, 7.656], [0.968, 9.324, 10.363], [5.28, 5.995, 9.926], [6.068, 9.124, 11.078], [2.183, 6.984, 5.865], [3.866, 6.94, 7.905], [1.97, 2.055, 9.778], [10.387, 8.228, 9.933], [3.28, 0.863, 11.739], [9.058, 6.115, 8.574], [3.405, 9.744, 12.029], [5.565, 9.463, 7.498], [1.804, 0.98, 8.622], [10.442, 5.723, 10.612], [3.583, 2.873, 5.842], [0.832, 9.074, 6.503], [9.751, 2.56, 10.298], [8.568, 6.41, 7.064], [2.04, 9.863, 9.137], [7.041, 9.083, 8.059], [3.903, 4.361, 8.139], [9.904, 6.98, 13.069], [1.005, 6.893, 8.177], [4.42, 4.039, 6.625], [9.868, 6.897, 6.174], [6.107, 7.685, 11.795], [7.438, 1.236, 11.81], [9.535, 0.22, 5.495], [8.294, 2.97, 8.125], [0.988, 2.038, 12.202], [4.476, 9.363, 10.655], [8.001, 0.454, 6.028], [0.483, 0.132, 6.23], [3.167, 1.306, 6.051], [6.786, 10.088, 5.29], [8.024, 4.979, 6.441], [2.734, 5.13, 11.639], [6.518, 5.252, 12.364], [7.65, 4.143, 12.025], [7.524, 7.674, 7.306], [7.779, 2.079, 5.849], [0.487, 0.898, 7.677], [6.853, 8.992, 9.648], [9.146, 4.469, 12.558], [7.997, 10.326, 7.557], [5.934, 3.531, 6.831], [3.774, 6.914, 6.261], [8.271, 2.804, 9.693], [2.388, 2.143, 11.372], [2.008, 8.983, 11.539], [7.532, 3.424, 6.773], [4.019, 5.959, 12.237], [3.947, 5.738, 9.012], [5.308, 9.598, 5.901], [4.627, 8.132, 5.549], [0.841, 7.464, 6.653], [4.285, 0.281, 5.483], [7.399, 1.504, 10.195], [6.604, 10.348, 12.0], [0.128, 0.154, 10.58], [10.201, 1.472, 11.405], [4.343, 5.45, 5.797], [10.362, 6.69, 9.36], [5.481, 6.199, 11.561], [7.643, 4.109, 10.394], [1.411, 5.27, 12.537], [3.141, 3.543, 11.589], [2.709, 5.696, 10.069], [8.966, 0.99, 12.33], [1.712, 0.873, 5.418], [10.292, 5.714, 12.272], [7.057, 2.664, 12.523], [3.785, 3.13, 22.703], [6.626, 8.447, 19.195], [7.423, 8.225, 17.335], [8.986, 8.376, 24.658], [1.312, 8.396, 19.519], [10.282, 3.125, 24.286], [2.371, 8.377, 23.185], [5.034, 3.125, 24.287], [6.506, 10.125, 22.896], [6.602, 1.396, 19.533], [5.15, 1.38, 20.914], [9.035, 6.624, 22.7], [9.269, 10.159, 20.59], [8.985, 1.378, 24.658], [10.282, 6.624, 24.286], [10.284, 10.124, 24.287], [7.619, 1.375, 23.182], [1.402, 4.786, 19.064], [5.096, 8.372, 20.692], [3.992, 3.139, 20.551], [0.137, 10.021, 19.044], [9.034, 10.124, 22.7], [3.736, 8.378, 24.661], [6.705, 4.825, 19.218], [5.348, 6.598, 18.855], [3.736, 4.882, 24.662], [2.37, 4.878, 23.186], [4.042, 6.592, 20.474], [7.766, 6.639, 19.44], [0.926, 4.875, 24.708], [3.736, 1.378, 24.66], [8.986, 4.877, 24.659], [1.257, 6.627, 22.897], [1.27, 5.034, 17.153], [9.036, 3.126, 22.699], [6.179, 8.374, 24.706], [10.369, 1.374, 20.748], [6.508, 3.125, 22.897], [0.159, 3.1, 18.985], [5.034, 10.124, 24.287], [1.322, 1.355, 19.085], [7.858, 8.514, 21.012], [6.178, 1.375, 24.709], [7.908, 10.306, 19.087], [1.257, 3.126, 22.899], [1.257, 10.127, 22.898], [7.62, 4.875, 23.182], [7.868, 1.381, 21.124], [2.369, 1.377, 23.186], [9.308, 6.689, 20.646], [10.446, 8.373, 21.009], [7.619, 8.376, 23.183], [3.996, 10.123, 20.544], [2.501, 6.691, 19.102], [2.636, 1.356, 20.972], [3.785, 10.126, 22.702], [5.033, 6.624, 24.286], [6.506, 6.625, 22.895], [3.786, 6.628, 22.702], [10.407, 5.007, 20.548], [5.409, 10.237, 18.937], [0.928, 8.376, 24.71], [7.896, 4.767, 21.043], [1.258, 1.227, 17.167], [9.323, 3.147, 20.552], [5.434, 3.037, 18.922], [2.714, 3.155, 18.977], [0.928, 1.375, 24.71], [2.645, 4.84, 21.016], [6.178, 4.874, 24.708], [2.617, 8.398, 21.099], [5.148, 4.855, 20.698], [4.133, 4.464, 16.74], [9.365, 10.225, 16.591], [9.633, 3.355, 16.406], [2.657, 9.967, 19.023], [4.0, 9.287, 13.364], [3.882, 9.084, 8.798], [10.29, 7.094, 18.715], [6.779, 7.263, 14.874], [1.383, 7.198, 15.499], [8.559, 6.691, 17.709], [7.438, 5.136, 17.333], [7.939, 2.988, 19.093], [3.804, 0.24, 16.478]]}, "structure_after_r2SCAN": {"cell_angstrom": [10.5, 10.5, 30.0], "elements": "O Si O Si O O O O O O Si O Si O O O O Si O Si O O O Si O O Si O O O O Si Si Si O O Si O Si O O O O O O O Si Si Si O Si O Si Si O Si O O O O Si O Si Si O O O O O O Si O O Hf O O Hf Hf Hf Hf O Hf O O Hf O Hf Hf Hf Hf O Hf O O O Hf O O Hf Hf O O O O O O O O O O O Hf Hf O O O O O Hf O Hf Hf O Hf Hf O O O Hf O O O O O O O Hf O O O O O O O Cs Cs Cs O O Mg O Cs Cs Mg O O Cs", "tags": "0111001110100100101001000110011000001110001100011101000001111011111110112112122221121222211112211221122221221212112122212112111222211211111212111111111111111", "positions_angstrom": [[3.092, 1.121, 7.656], [0.936, 9.308, 10.394], [5.267, 5.991, 9.942], [6.057, 9.161, 11.072], [2.183, 6.984, 5.865], [3.866, 6.94, 7.905], [1.962, 2.056, 9.776], [10.364, 8.223, 9.914], [3.217, 0.824, 11.73], [9.058, 6.115, 8.574], [3.418, 9.707, 11.941], [5.565, 9.463, 7.498], [1.804, 0.98, 8.622], [10.491, 5.668, 10.553], [3.583, 2.873, 5.842], [0.832, 9.074, 6.503], [9.772, 2.511, 10.264], [8.568, 6.41, 7.064], [1.975, 9.895, 9.165], [7.041, 9.083, 8.059], [3.903, 4.361, 8.139], [10.07, 7.078, 12.891], [1.005, 6.893, 8.177], [4.42, 4.039, 6.625], [9.868, 6.897, 6.174], [6.092, 7.719, 11.763], [7.409, 1.29, 11.827], [9.535, 0.22, 5.495], [8.294, 2.97, 8.125], [0.975, 2.104, 12.202], [4.486, 9.408, 10.568], [8.001, 0.454, 6.028], [0.483, 0.132, 6.23], [3.167, 1.306, 6.051], [6.786, 10.088, 5.29], [8.024, 4.979, 6.441], [2.768, 5.093, 11.638], [6.53, 5.291, 12.34], [7.666, 4.198, 12.034], [7.524, 7.674, 7.306], [7.779, 2.079, 5.849], [0.487, 0.898, 7.677], [6.896, 9.032, 9.654], [9.171, 4.529, 12.528], [7.997, 10.326, 7.557], [5.934, 3.531, 6.831], [3.774, 6.914, 6.261], [8.291, 2.815, 9.699], [2.378, 2.14, 11.375], [2.04, 8.903, 11.483], [7.532, 3.424, 6.773], [4.021, 5.943, 12.26], [3.947, 5.738, 9.012], [5.308, 9.598, 5.901], [4.627, 8.132, 5.549], [0.841, 7.464, 6.653], [4.285, 0.281, 5.483], [7.391, 1.547, 10.206], [6.566, 10.411, 11.979], [0.106, 0.113, 10.724], [10.191, 1.486, 11.449], [4.343, 5.45, 5.797], [10.366, 6.684, 9.356], [5.476, 6.235, 11.581], [7.697, 4.132, 10.397], [1.421, 5.166, 12.492], [3.2, 3.506, 11.582], [2.716, 5.656, 10.07], [8.935, 1.078, 12.371], [1.712, 0.873, 5.418], [10.348, 5.722, 12.219], [7.043, 2.728, 12.52], [4.079, 3.685, 21.99], [6.905, 9.032, 18.56], [7.492, 8.781, 16.593], [9.28, 8.931, 23.944], [1.561, 8.942, 18.807], [10.576, 3.68, 23.572], [2.665, 8.932, 22.471], [5.328, 3.68, 23.574], [6.8, 10.68, 22.182], [6.876, 1.956, 18.837], [5.447, 1.941, 20.222], [9.329, 7.179, 21.986], [9.551, 10.719, 19.89], [9.279, 1.933, 23.944], [10.576, 7.18, 23.572], [10.578, 10.679, 23.573], [7.914, 1.93, 22.468], [1.72, 5.295, 18.396], [5.394, 8.918, 19.977], [4.312, 3.699, 19.861], [0.413, 10.608, 18.309], [9.328, 10.679, 21.987], [4.031, 8.933, 23.948], [6.954, 5.355, 18.53], [5.559, 7.143, 18.129], [4.03, 5.437, 23.948], [2.664, 5.433, 22.472], [4.281, 7.151, 19.765], [7.999, 7.202, 18.696], [1.221, 5.43, 23.994], [4.03, 1.934, 23.947], [9.28, 5.432, 23.945], [1.551, 7.182, 22.183], [1.633, 5.421, 16.436], [9.33, 3.681, 21.986], [6.473, 8.93, 23.992], [10.68, 1.921, 20.065], [6.802, 3.68, 22.183], [0.456, 3.606, 18.278], [5.328, 10.68, 23.573], [1.634, 1.88, 18.497], [8.155, 9.065, 20.286], [6.472, 1.93, 23.995], [8.176, 10.841, 18.369], [1.551, 3.681, 22.185], [1.551, 10.682, 22.184], [7.915, 5.43, 22.469], [8.178, 1.94, 20.385], [2.663, 1.932, 22.473], [9.542, 7.232, 19.92], [10.711, 8.913, 20.273], [7.914, 8.931, 22.469], [4.28, 10.671, 19.864], [2.715, 7.246, 18.362], [2.922, 1.89, 20.236], [4.079, 10.682, 21.989], [5.327, 7.18, 23.572], [6.8, 7.18, 22.182], [4.08, 7.183, 21.988], [10.684, 5.582, 19.77], [5.668, 10.806, 18.248], [1.222, 8.931, 23.996], [8.196, 5.334, 20.3], [1.777, 1.797, 16.463], [9.599, 3.698, 19.845], [5.696, 3.589, 18.201], [2.988, 3.659, 18.322], [1.222, 1.93, 23.996], [2.94, 5.407, 20.258], [6.472, 5.429, 23.994], [2.912, 8.93, 20.362], [5.45, 5.424, 20.0], [3.703, 3.799, 15.734], [9.533, 10.647, 15.896], [9.814, 3.838, 15.782], [2.923, 10.502, 18.342], [4.047, 9.226, 13.241], [3.805, 9.112, 8.73], [10.501, 7.718, 17.903], [5.675, 7.142, 15.334], [1.597, 7.668, 15.131], [8.741, 7.305, 16.934], [7.701, 5.67, 16.605], [8.218, 3.545, 18.369], [4.198, 0.225, 15.914]]}, "run_times": ["melt and quench of 2 cells with the learned potential PET-MAD, 64 runs (157 atoms): 2,923 to 5,324 s each on 4 vCPUs (AMD EPYC, Intel Xeon).", "r²SCAN relaxation, 126 runs (157 atoms): 111 to 1,093 s each on 16 vCPUs (AMD EPYC, Intel Xeon).", "HSE06 single point, 4 runs (157 atoms): 379 to 848 s each on 16 vCPUs (AMD EPYC, Intel Xeon)."]}